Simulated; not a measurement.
{"material": "amorphous Ba₀.₈Nb₀.₂O₁.₁₁N₀.₁₂ on 4H-SiC", "family": "amorphous insulators on GaN and silicon carbide", "design": {"channel": "4H-SiC", "host": "Ba", "guest": "Nb", "share": 0.2, "nitrogen": 0.1}, "what": "one periodic stack of amorphous Ba₀.₈Nb₀.₂O₁.₁₁N₀.₁₂ and 4H-SiC(0001), with two interfaces", "formula": "Ba32Nb8C120H24N6O55Si120", "method": "Quenched from the melt with the learned potential PET-MAD, and partly relaxed in r²SCAN with the channel's inner planes held. The barriers use this stack's line-up, HSE06 edges for the channel, and dielectric-dependent PBE0 edges for the vibrating glass. The channel is two mirrored halves, whose backs are capped with hydrogen and face each other across a gap.", "check_against_measurements": {"summary": "Barriers for holes were compared with 18 photoemission values from three groups, mostly of simple oxides on GaN. A change of insulator within one group's values was 0.63 eV off, against 1.03 eV for predicting no change, but among the metal oxides alone it was hardly better than predicting no change. Barriers for electrons failed the same check (1.6 eV off, no better than no change), and oxynitrides, the interface's own dipole and the other properties are unchecked.", "properties": {"barrier for holes": {"bar": "missed, with an error in a change of 0.63 eV, where 0.5 was allowed and predicting no change gives 1.03", "least_change_taken_as_resolved": "0.65 eV"}}, "failed": {"barrier for electrons": "an error in a change of 1.63 eV, against a bar of 0.50 and 1.60 for predicting no change"}}, "known_limit": "Against 12 measured cases on GaN and SiC, ten of this method's conduction edges were within about 0.8 eV, as often high as low. MgO's was about 3 eV too low, and that of an oxide of Al and Ti 1.5 eV too high. So a change in the barrier for electrons between insulators was no better than predicting none.", "caveats": ["By our own rule, a cell is partly crystallised if its cations' strongest Bragg peak is over half a perfect crystal's. Glassy ones have 0.15 to 0.4 of it, and some lie between.", "The hybrid's gaps of these glasses can miss those of real films by about 2 eV either way. Silica's is 9.9 eV against a measured 8.9 (Afanas'ev and Stesmans, 2000), and MgO's barriers on GaN are 2.3 eV for holes and 0.1 for electrons, against a measured 1.2 and 2.8 (Supardan and colleagues, 2019)."], "quench_ps": 13.8, "partly_crystallised": false, "strongest_bragg_peak_of_the_cations": 0.285, "barriers_ev": {"electrons": -0.04, "holes": 1.218}, "r2scan_gap_at_one_k_point_ev": 1.08, "largest_force_left_ev_angstrom": 0.2, "structure_from_learned_potential": {"lattice_angstrom": [[9.228, 5.328, 0.0], [-9.228, 5.328, 0.0], [0.0, 0.0, 52.479]], "sites_fractional": [["Si", 0.004, 0.4995, 0.5237], ["Si", 0.1653, 0.8328, 0.5246], ["Si", 0.9936, 0.9969, 0.5231], ["Si", 0.1654, 0.3312, 0.514], ["Si", 0.332, 0.6685, 0.5224], ["Si", 0.3384, 0.1698, 0.5231], ["Si", 0.5019, 0.5005, 0.5226], ["Si", 0.664, 0.8339, 0.5223], ["Si", 0.5016, 0.0049, 0.5227], ["Si", 0.6672, 0.3356, 0.5238], ["Si", 0.8302, 0.6676, 0.5228], ["Si", 0.8298, 0.1627, 0.5226], ["C", 0.1657, 0.6672, 0.5106], ["C", 0.3313, 0.001, 0.511], ["C", 0.1664, 0.1636, 0.5109], ["C", 0.3336, 0.4996, 0.5102], ["C", 0.4992, 0.8344, 0.5103], ["C", 0.5012, 0.335, 0.5103], ["C", 0.664, 0.6671, 0.5101], ["C", 0.8307, 0.9988, 0.51], ["C", 0.6695, 0.1712, 0.5105], ["C", 0.8355, 0.5011, 0.5115], ["C", 0.9989, 0.8336, 0.5111], ["C", 0.9974, 0.3303, 0.51], ["Si", 0.1663, 0.6677, 0.4748], ["Si", 0.3329, 0.9999, 0.4749], ["Si", 0.1667, 0.1647, 0.4738], ["Si", 0.3345, 0.501, 0.4736], ["Si", 0.4998, 0.834, 0.4745], ["Si", 0.5009, 0.3334, 0.4745], ["Si", 0.6665, 0.6668, 0.4743], ["Si", 0.832, 0.999, 0.4743], ["Si", 0.667, 0.1675, 0.4746], ["Si", 0.8338, 0.5005, 0.4751], ["Si", 0.9997, 0.8329, 0.4749], ["Si", 0.9983, 0.3329, 0.4735], ["C", 0.1667, 0.5, 0.4623], ["C", 0.3333, 0.8333, 0.4623], ["C", 0.1667, 1.0, 0.4623], ["C", 0.3333, 0.3333, 0.4623], ["C", 0.5, 0.6667, 0.4623], ["C", 0.5, 0.1667, 0.4623], ["C", 0.6667, 0.5, 0.4623], ["C", 0.8333, 0.8333, 0.4623], ["C", 0.6667, 1.0, 0.4623], ["C", 0.8333, 0.3333, 0.4623], ["C", 0.0, 0.6667, 0.4623], ["C", 0.0, 0.1667, 0.4623], ["Si", 0.1667, 0.5, 0.4262], ["Si", 0.3333, 0.8333, 0.4262], ["Si", 0.1667, 1.0, 0.4262], ["Si", 0.3333, 0.3333, 0.4262], ["Si", 0.5, 0.6667, 0.4262], ["Si", 0.5, 0.1667, 0.4262], ["Si", 0.6667, 0.5, 0.4262], ["Si", 0.8333, 0.8333, 0.4262], ["Si", 0.6667, 1.0, 0.4262], ["Si", 0.8333, 0.3333, 0.4262], ["Si", 0.0, 0.6667, 0.4262], ["Si", 0.0, 0.1667, 0.4262], ["C", 0.1667, 0.6667, 0.4142], ["C", 0.3333, 0.0, 0.4142], ["C", 0.1667, 0.1667, 0.4142], ["C", 0.3333, 0.5, 0.4142], ["C", 0.5, 0.8333, 0.4142], ["C", 0.5, 0.3333, 0.4142], ["C", 0.6667, 0.6667, 0.4142], ["C", 0.8333, 0.0, 0.4142], ["C", 0.6667, 0.1667, 0.4142], ["C", 0.8333, 0.5, 0.4142], ["C", 0.0, 0.8333, 0.4142], ["C", 0.0, 0.3333, 0.4142], ["Si", 0.1667, 0.6667, 0.3782], ["Si", 0.3333, 0.0, 0.3782], ["Si", 0.1667, 0.1667, 0.3782], ["Si", 0.3333, 0.5, 0.3782], ["Si", 0.5, 0.8333, 0.3782], ["Si", 0.5, 0.3333, 0.3782], ["Si", 0.6667, 0.6667, 0.3782], ["Si", 0.8333, 0.0, 0.3782], ["Si", 0.6667, 0.1667, 0.3782], ["Si", 0.8333, 0.5, 0.3782], ["Si", 0.0, 0.8333, 0.3782], ["Si", 0.0, 0.3333, 0.3782], ["C", 1.0, 0.5, 0.3664], ["C", 0.1667, 0.8333, 0.3664], ["C", 0.0, 0.0, 0.3664], ["C", 0.1667, 0.3333, 0.3664], ["C", 0.3333, 0.6667, 0.3664], ["C", 0.3333, 0.1667, 0.3664], ["C", 0.5, 0.5, 0.3664], ["C", 0.6667, 0.8333, 0.3664], ["C", 0.5, 1.0, 0.3664], ["C", 0.6667, 0.3333, 0.3664], ["C", 0.8333, 0.6667, 0.3664], ["C", 0.8333, 0.1667, 0.3664], ["Si", 1.0, 0.5, 0.3303], ["Si", 0.1667, 0.8333, 0.3303], ["Si", 0.0, 0.0, 0.3303], ["Si", 0.1667, 0.3333, 0.3303], ["Si", 0.3333, 0.6667, 0.3303], ["Si", 0.3333, 0.1667, 0.3303], ["Si", 0.5, 0.5, 0.3303], ["Si", 0.6667, 0.8333, 0.3303], ["Si", 0.5, 1.0, 0.3303], ["Si", 0.6667, 0.3333, 0.3303], ["Si", 0.8333, 0.6667, 0.3303], ["Si", 0.8333, 0.1667, 0.3303], ["C", 0.1667, 0.6667, 0.3183], ["C", 0.3333, 0.0, 0.3183], ["C", 0.1667, 0.1667, 0.3183], ["C", 0.3333, 0.5, 0.3183], ["C", 0.5, 0.8333, 0.3183], ["C", 0.5, 0.3333, 0.3183], ["C", 0.6667, 0.6667, 0.3183], ["C", 0.8333, 0.0, 0.3183], ["C", 0.6667, 0.1667, 0.3183], ["C", 0.8333, 0.5, 0.3183], ["C", 0.0, 0.8333, 0.3183], ["C", 0.0, 0.3333, 0.3183], ["H", 0.1667, 0.6667, 0.2979], ["H", 0.3333, 0.0, 0.2979], ["H", 0.1667, 0.1667, 0.2979], ["H", 0.3333, 0.5, 0.2979], ["H", 0.5, 0.8333, 0.2979], ["H", 0.5, 0.3333, 0.2979], ["H", 0.6667, 0.6667, 0.2979], ["H", 0.8333, 0.0, 0.2979], ["H", 0.6667, 0.1667, 0.2979], ["H", 0.8333, 0.5, 0.2979], ["H", 0.0, 0.8333, 0.2979], ["H", 0.0, 0.3333, 0.2979], ["Si", 0.9781, 0.4783, 0.0027], ["Si", 0.1605, 0.8295, 0.9981], ["Si", 0.003, 0.01, 0.9976], ["Si", 0.1639, 0.3405, 0.0002], ["Si", 0.3332, 0.6682, 0.9981], ["Si", 0.3394, 0.165, 0.998], ["Si", 0.4975, 0.4984, 0.9987], ["Si", 0.6694, 0.8371, 0.9973], ["Si", 0.5039, 0.0007, 1.0], ["Si", 0.6884, 0.333, 0.0035], ["Si", 0.8281, 0.6597, 0.9999], ["Si", 0.8337, 0.1878, 0.0034], ["C", 0.158, 0.6586, 0.0095], ["C", 0.3314, 0.9956, 0.0107], ["C", 0.1728, 0.1724, 0.0102], ["C", 0.3341, 0.5024, 0.0114], ["C", 0.5005, 0.8324, 0.0109], ["C", 0.5089, 0.3333, 0.0098], ["C", 0.665, 0.6679, 0.0107], ["C", 0.8345, 0.0095, 0.0096], ["C", 0.6609, 0.1607, 0.0154], ["C", 0.834, 0.5057, 0.0155], ["C", 0.9958, 0.8356, 0.0101], ["C", 0.0039, 0.3338, 0.0157], ["Si", 0.165, 0.6651, 0.0472], ["Si", 0.3326, 0.9991, 0.0473], ["Si", 0.1678, 0.1674, 0.0471], ["Si", 0.3338, 0.501, 0.0476], ["Si", 0.5002, 0.8327, 0.0473], ["Si", 0.5016, 0.3333, 0.0474], ["Si", 0.666, 0.6671, 0.0473], ["Si", 0.8334, 0.0015, 0.0472], ["Si", 0.6651, 0.165, 0.0499], ["Si", 0.8335, 0.5016, 0.0499], ["Si", 0.9994, 0.8342, 0.0471], ["Si", 0.0012, 0.3335, 0.05], ["C", 0.1667, 0.5, 0.0599], ["C", 0.3333, 0.8333, 0.0599], ["C", 0.1667, 1.0, 0.0599], ["C", 0.3333, 0.3333, 0.0599], ["C", 0.5, 0.6667, 0.0599], ["C", 0.5, 0.1667, 0.0599], ["C", 0.6667, 0.5, 0.0599], ["C", 0.8333, 0.8333, 0.0599], ["C", 0.6667, 1.0, 0.0599], ["C", 0.8333, 0.3333, 0.0599], ["C", 0.0, 0.6667, 0.0599], ["C", 0.0, 0.1667, 0.0599], ["Si", 0.1667, 0.5, 0.096], ["Si", 0.3333, 0.8333, 0.096], ["Si", 0.1667, 1.0, 0.096], ["Si", 0.3333, 0.3333, 0.096], ["Si", 0.5, 0.6667, 0.096], ["Si", 0.5, 0.1667, 0.096], ["Si", 0.6667, 0.5, 0.096], ["Si", 0.8333, 0.8333, 0.096], ["Si", 0.6667, 1.0, 0.096], ["Si", 0.8333, 0.3333, 0.096], ["Si", 0.0, 0.6667, 0.096], ["Si", 0.0, 0.1667, 0.096], ["C", 0.1667, 0.6667, 0.108], ["C", 0.3333, 0.0, 0.108], ["C", 0.1667, 0.1667, 0.108], ["C", 0.3333, 0.5, 0.108], ["C", 0.5, 0.8333, 0.108], ["C", 0.5, 0.3333, 0.108], ["C", 0.6667, 0.6667, 0.108], ["C", 0.8333, 0.0, 0.108], ["C", 0.6667, 0.1667, 0.108], ["C", 0.8333, 0.5, 0.108], ["C", 0.0, 0.8333, 0.108], ["C", 0.0, 0.3333, 0.108], ["Si", 0.1667, 0.6667, 0.1439], ["Si", 0.3333, 0.0, 0.1439], ["Si", 0.1667, 0.1667, 0.1439], ["Si", 0.3333, 0.5, 0.1439], ["Si", 0.5, 0.8333, 0.1439], ["Si", 0.5, 0.3333, 0.1439], ["Si", 0.6667, 0.6667, 0.1439], ["Si", 0.8333, 0.0, 0.1439], ["Si", 0.6667, 0.1667, 0.1439], ["Si", 0.8333, 0.5, 0.1439], ["Si", 0.0, 0.8333, 0.1439], ["Si", 0.0, 0.3333, 0.1439], ["C", 1.0, 0.5, 0.1558], ["C", 0.1667, 0.8333, 0.1558], ["C", 0.0, 0.0, 0.1558], ["C", 0.1667, 0.3333, 0.1558], ["C", 0.3333, 0.6667, 0.1558], ["C", 0.3333, 0.1667, 0.1558], ["C", 0.5, 0.5, 0.1558], ["C", 0.6667, 0.8333, 0.1558], ["C", 0.5, 1.0, 0.1558], ["C", 0.6667, 0.3333, 0.1558], ["C", 0.8333, 0.6667, 0.1558], ["C", 0.8333, 0.1667, 0.1558], ["Si", 1.0, 0.5, 0.1919], ["Si", 0.1667, 0.8333, 0.1919], ["Si", 0.0, 0.0, 0.1919], ["Si", 0.1667, 0.3333, 0.1919], ["Si", 0.3333, 0.6667, 0.1919], ["Si", 0.3333, 0.1667, 0.1919], ["Si", 0.5, 0.5, 0.1919], ["Si", 0.6667, 0.8333, 0.1919], ["Si", 0.5, 1.0, 0.1919], ["Si", 0.6667, 0.3333, 0.1919], ["Si", 0.8333, 0.6667, 0.1919], ["Si", 0.8333, 0.1667, 0.1919], ["C", 0.1667, 0.6667, 0.2039], ["C", 0.3333, 0.0, 0.2039], ["C", 0.1667, 0.1667, 0.2039], ["C", 0.3333, 0.5, 0.2039], ["C", 0.5, 0.8333, 0.2039], ["C", 0.5, 0.3333, 0.2039], ["C", 0.6667, 0.6667, 0.2039], ["C", 0.8333, 0.0, 0.2039], ["C", 0.6667, 0.1667, 0.2039], ["C", 0.8333, 0.5, 0.2039], ["C", 0.0, 0.8333, 0.2039], ["C", 0.0, 0.3333, 0.2039], ["H", 0.1667, 0.6667, 0.2243], ["H", 0.3333, 0.0, 0.2243], ["H", 0.1667, 0.1667, 0.2243], ["H", 0.3333, 0.5, 0.2243], ["H", 0.5, 0.8333, 0.2243], ["H", 0.5, 0.3333, 0.2243], ["H", 0.6667, 0.6667, 0.2243], ["H", 0.8333, 0.0, 0.2243], ["H", 0.6667, 0.1667, 0.2243], ["H", 0.8333, 0.5, 0.2243], ["H", 0.0, 0.8333, 0.2243], ["H", 0.0, 0.3333, 0.2243], ["O", 0.6708, 0.8363, 0.5542], ["N", 0.6929, 0.0438, 0.8021], ["O", 0.3324, 0.6541, 0.5526], ["Ba", 0.6072, 0.8711, 0.7601], ["Ba", 0.1711, 0.6024, 0.785], ["O", 0.1825, 0.0746, 0.7243], ["O", 0.6508, 0.5053, 0.5959], ["N", 0.3684, 0.5011, 0.856], ["O", 0.3359, 0.6784, 0.9669], ["O", 0.6508, 0.5444, 0.6762], ["N", 0.8484, 0.3645, 0.7785], ["O", 0.852, 0.1122, 0.7398], ["O", 0.3525, 0.1648, 0.9667], ["Ba", 0.0282, 0.8704, 0.8749], ["Nb", 0.499, 0.3087, 0.5814], ["O", 0.1316, 0.3578, 0.9703], ["O", 0.8169, 0.8344, 0.5942], ["O", 0.9959, 0.1148, 0.6776], ["Ba", 0.8341, 0.4527, 0.679], ["Ba", 0.9266, 0.5763, 0.5865], ["O", 0.0048, 0.1474, 0.5969], ["Ba", 0.1541, 0.0039, 0.5885], ["Nb", 0.8346, 0.0247, 0.5802], ["O", 0.8348, 0.1522, 0.5538], ["O", 0.1233, 0.3437, 0.7622], ["Ba", 0.6159, 0.3659, 0.9462], ["O", 0.4607, 0.4, 0.9066], ["O", 0.3587, 0.3227, 0.6003], ["Ba", 0.2108, 0.2448, 0.9407], ["Nb", 0.5869, 0.5782, 0.7074], ["Nb", 0.6814, 0.2114, 0.7981], ["Ba", 0.5221, 0.0374, 0.6389], ["Ba", 0.278, 0.9857, 0.8068], ["Ba", 0.0129, 0.9022, 0.6905], ["O", 0.1524, 0.2099, 0.8795], ["N", 0.9765, 0.4427, 0.7251], ["O", 0.4225, 0.659, 0.7878], ["O", 0.9584, 0.4996, 0.6365], ["O", 0.6846, 0.6074, 0.7954], ["O", 0.1728, 0.7828, 0.6154], ["Nb", 0.1582, 0.657, 0.6412], ["Ba", 0.4477, 0.1416, 0.7318], ["O", 0.681, 0.8415, 0.9662], ["O", 0.486, 0.1603, 0.6003], ["Ba", 0.2183, 0.4274, 0.5793], ["O", 0.7122, 0.0285, 0.6049], ["O", 0.7444, 0.7626, 0.7201], ["O", 0.244, 0.4994, 0.9086], ["Ba", 0.2784, 0.7107, 0.7051], ["Nb", 0.9378, 0.3108, 0.7511], ["Ba", 0.1004, 0.5696, 0.9429], ["Ba", 0.4541, 0.5618, 0.6425], ["O", 0.503, 0.5058, 0.554], ["O", 0.0643, 0.7924, 0.7791], ["O", 0.1957, 0.1657, 0.801], ["Ba", 0.4107, 0.8464, 0.584], ["O", 0.1524, 0.8222, 0.9671], ["Nb", 0.656, 0.6704, 0.5788], ["O", 0.0133, 0.4781, 0.5537], ["O", 0.3446, 0.1913, 0.5544], ["Ba", 0.5855, 0.7211, 0.8238], ["O", 0.3605, 0.7617, 0.6552], ["O", 0.8262, 0.6164, 0.8685], ["N", 0.4132, 0.5656, 0.6996], ["O", 0.0927, 0.7059, 0.6727], ["O", 0.6328, 0.1896, 0.917], ["O", 0.5399, 0.028, 0.9697], ["Ba", 0.9509, 0.2391, 0.6384], ["O", 0.0839, 0.5003, 0.8283], ["O", 0.2019, 0.506, 0.6293], ["O", 0.1609, 0.8312, 0.8447], ["Ba", 0.0309, 0.0233, 0.7649], ["O", 0.5539, 0.4349, 0.7327], ["Ba", 0.6457, 0.3601, 0.875], ["Ba", 0.5002, 0.6564, 0.9359], ["O", 0.4795, 0.4848, 0.9678], ["O", 0.8153, 0.6154, 0.9696], ["Ba", 0.7667, 0.1093, 0.9436], ["Ba", 0.4207, 0.41, 0.78], ["Ba", 0.7261, 0.0087, 0.6973], ["O", 0.8099, 0.6675, 0.5535], ["O", 0.6798, 0.2962, 0.83], ["Ba", 0.0738, 0.2635, 0.8291], ["O", 0.0087, 0.0259, 0.9665], ["O", 0.9878, 0.0071, 0.5537], ["O", 0.1288, 0.7814, 0.9116], ["O", 0.1609, 0.8297, 0.5554], ["Ba", 0.8299, 0.5955, 0.7569], ["Ba", 0.8877, 0.5877, 0.8225], ["Ba", 0.9431, 0.8096, 0.9404], ["O", 0.5109, 0.0192, 0.5525], ["Ba", 0.1704, 0.2996, 0.7092], ["O", 0.5085, 0.1727, 0.7795], ["Ba", 0.2021, 0.6478, 0.8654], ["Ba", 0.3609, 0.9756, 0.9343], ["N", 0.8318, 0.3327, 0.9795], ["Nb", 0.3086, 0.3992, 0.8855], ["O", 0.4853, 0.9318, 0.7248], ["O", 0.5102, 0.6684, 0.5978], ["O", 0.6529, 0.3406, 0.5547], ["O", 0.7165, 0.1839, 0.6673]]}, "structure_after_r2scan": {"lattice_angstrom": [[9.228, 5.328, 0.0], [-9.228, 5.328, 0.0], [0.0, 0.0, 52.479]], "sites_fractional": [["Si", 0.0038, 0.4993, 0.5235], ["Si", 0.1653, 0.8324, 0.5244], ["Si", 0.9943, 0.9966, 0.5228], ["Si", 0.1652, 0.3311, 0.5143], ["Si", 0.3318, 0.6685, 0.5223], ["Si", 0.3386, 0.1697, 0.5228], ["Si", 0.5023, 0.5002, 0.5223], ["Si", 0.6644, 0.8336, 0.5222], ["Si", 0.5011, 0.0044, 0.5224], ["Si", 0.6673, 0.3349, 0.5234], ["Si", 0.8307, 0.6672, 0.5226], ["Si", 0.8299, 0.1619, 0.5224], ["C", 0.1658, 0.667, 0.5105], ["C", 0.3312, 0.0006, 0.5108], ["C", 0.1666, 0.1637, 0.5108], ["C", 0.3337, 0.4994, 0.5103], ["C", 0.4994, 0.8343, 0.5103], ["C", 0.5014, 0.3348, 0.5102], ["C", 0.6645, 0.6671, 0.51], ["C", 0.8311, 0.9983, 0.5099], ["C", 0.6694, 0.1703, 0.5104], ["C", 0.8355, 0.5008, 0.5114], ["C", 0.9991, 0.8332, 0.511], ["C", 0.9974, 0.33, 0.51], ["Si", 0.1663, 0.6677, 0.4748], ["Si", 0.3329, 0.9998, 0.4749], ["Si", 0.1666, 0.1649, 0.4737], ["Si", 0.3342, 0.5007, 0.4735], ["Si", 0.4998, 0.8339, 0.4746], ["Si", 0.501, 0.3334, 0.4744], ["Si", 0.6665, 0.6667, 0.4744], ["Si", 0.832, 0.9988, 0.4743], ["Si", 0.6671, 0.1673, 0.4746], ["Si", 0.834, 0.5005, 0.4751], ["Si", 0.9996, 0.8328, 0.4749], ["Si", 0.9984, 0.3327, 0.4735], ["C", 0.1667, 0.5, 0.4623], ["C", 0.3333, 0.8333, 0.4623], ["C", 0.1667, 1.0, 0.4623], ["C", 0.3333, 0.3333, 0.4623], ["C", 0.5, 0.6667, 0.4623], ["C", 0.5, 0.1667, 0.4623], ["C", 0.6667, 0.5, 0.4623], ["C", 0.8333, 0.8333, 0.4623], ["C", 0.6667, 1.0, 0.4623], ["C", 0.8333, 0.3333, 0.4623], ["C", 0.0, 0.6667, 0.4623], ["C", 0.0, 0.1667, 0.4623], ["Si", 0.1667, 0.5, 0.4262], ["Si", 0.3333, 0.8333, 0.4262], ["Si", 0.1667, 1.0, 0.4262], ["Si", 0.3333, 0.3333, 0.4262], ["Si", 0.5, 0.6667, 0.4262], ["Si", 0.5, 0.1667, 0.4262], ["Si", 0.6667, 0.5, 0.4262], ["Si", 0.8333, 0.8333, 0.4262], ["Si", 0.6667, 1.0, 0.4262], ["Si", 0.8333, 0.3333, 0.4262], ["Si", 0.0, 0.6667, 0.4262], ["Si", 0.0, 0.1667, 0.4262], ["C", 0.1667, 0.6667, 0.4142], ["C", 0.3333, 0.0, 0.4142], ["C", 0.1667, 0.1667, 0.4142], ["C", 0.3333, 0.5, 0.4142], ["C", 0.5, 0.8333, 0.4142], ["C", 0.5, 0.3333, 0.4142], ["C", 0.6667, 0.6667, 0.4142], ["C", 0.8333, 0.0, 0.4142], ["C", 0.6667, 0.1667, 0.4142], ["C", 0.8333, 0.5, 0.4142], ["C", 0.0, 0.8333, 0.4142], ["C", 0.0, 0.3333, 0.4142], ["Si", 0.1667, 0.6667, 0.3782], ["Si", 0.3333, 0.0, 0.3782], ["Si", 0.1667, 0.1667, 0.3782], ["Si", 0.3333, 0.5, 0.3782], ["Si", 0.5, 0.8333, 0.3782], ["Si", 0.5, 0.3333, 0.3782], ["Si", 0.6667, 0.6667, 0.3782], ["Si", 0.8333, 0.0, 0.3782], ["Si", 0.6667, 0.1667, 0.3782], ["Si", 0.8333, 0.5, 0.3782], ["Si", 0.0, 0.8333, 0.3782], ["Si", 0.0, 0.3333, 0.3782], ["C", 1.0, 0.5, 0.3664], ["C", 0.1667, 0.8333, 0.3664], ["C", 0.0, 0.0, 0.3664], ["C", 0.1667, 0.3333, 0.3664], ["C", 0.3333, 0.6667, 0.3664], ["C", 0.3333, 0.1667, 0.3664], ["C", 0.5, 0.5, 0.3664], ["C", 0.6667, 0.8333, 0.3664], ["C", 0.5, 1.0, 0.3664], ["C", 0.6667, 0.3333, 0.3664], ["C", 0.8333, 0.6667, 0.3664], ["C", 0.8333, 0.1667, 0.3664], ["Si", 1.0, 0.5, 0.3303], ["Si", 0.1667, 0.8333, 0.3303], ["Si", 0.0, 0.0, 0.3303], ["Si", 0.1667, 0.3333, 0.3303], ["Si", 0.3333, 0.6667, 0.3303], ["Si", 0.3333, 0.1667, 0.3303], ["Si", 0.5, 0.5, 0.3303], ["Si", 0.6667, 0.8333, 0.3303], ["Si", 0.5, 1.0, 0.3303], ["Si", 0.6667, 0.3333, 0.3303], ["Si", 0.8333, 0.6667, 0.3303], ["Si", 0.8333, 0.1667, 0.3303], ["C", 0.1667, 0.6667, 0.3183], ["C", 0.3333, 0.0, 0.3183], ["C", 0.1667, 0.1667, 0.3183], ["C", 0.3333, 0.5, 0.3183], ["C", 0.5, 0.8333, 0.3183], ["C", 0.5, 0.3333, 0.3183], ["C", 0.6667, 0.6667, 0.3183], ["C", 0.8333, 0.0, 0.3183], ["C", 0.6667, 0.1667, 0.3183], ["C", 0.8333, 0.5, 0.3183], ["C", 0.0, 0.8333, 0.3183], ["C", 0.0, 0.3333, 0.3183], ["H", 0.1667, 0.6667, 0.2979], ["H", 0.3333, 0.0, 0.2979], ["H", 0.1667, 0.1667, 0.2979], ["H", 0.3333, 0.5, 0.2979], ["H", 0.5, 0.8333, 0.2979], ["H", 0.5, 0.3333, 0.2979], ["H", 0.6667, 0.6667, 0.2979], ["H", 0.8333, 0.0, 0.2979], ["H", 0.6667, 0.1667, 0.2979], ["H", 0.8333, 0.5, 0.2979], ["H", 0.0, 0.8333, 0.2979], ["H", 0.0, 0.3333, 0.2979], ["Si", 0.9772, 0.4772, 0.0028], ["Si", 0.1603, 0.8287, 0.998], ["Si", 0.0013, 0.0084, 0.9977], ["Si", 0.1625, 0.3399, 0.0002], ["Si", 0.3329, 0.6678, 0.998], ["Si", 0.3384, 0.1636, 0.998], ["Si", 0.4961, 0.497, 0.9987], ["Si", 0.6682, 0.8352, 0.9973], ["Si", 0.5041, 0.0006, 1.0], ["Si", 0.6879, 0.3322, 0.0037], ["Si", 0.8269, 0.6578, 0.9998], ["Si", 0.8334, 0.1874, 0.0036], ["C", 0.1582, 0.6585, 0.0094], ["C", 0.3311, 0.9948, 0.0107], ["C", 0.1715, 0.1715, 0.01], ["C", 0.3332, 0.5018, 0.0113], ["C", 0.5002, 0.832, 0.0109], ["C", 0.5075, 0.3323, 0.0098], ["C", 0.6641, 0.6663, 0.0106], ["C", 0.8333, 0.0079, 0.0096], ["C", 0.6604, 0.1599, 0.0155], ["C", 0.8334, 0.5051, 0.0155], ["C", 0.9953, 0.8343, 0.0099], ["C", 0.0037, 0.3332, 0.0158], ["Si", 0.1645, 0.6644, 0.0471], ["Si", 0.3325, 0.9987, 0.0472], ["Si", 0.1678, 0.1674, 0.047], ["Si", 0.3336, 0.5009, 0.0474], ["Si", 0.5, 0.8325, 0.0472], ["Si", 0.5019, 0.3331, 0.0473], ["Si", 0.6657, 0.6668, 0.0472], ["Si", 0.8331, 0.0017, 0.0472], ["Si", 0.6648, 0.1647, 0.0499], ["Si", 0.8335, 0.5016, 0.0499], ["Si", 0.9991, 0.8338, 0.0469], ["Si", 0.0013, 0.3334, 0.05], ["C", 0.1667, 0.5, 0.0599], ["C", 0.3333, 0.8333, 0.0599], ["C", 0.1667, 1.0, 0.0599], ["C", 0.3333, 0.3333, 0.0599], ["C", 0.5, 0.6667, 0.0599], ["C", 0.5, 0.1667, 0.0599], ["C", 0.6667, 0.5, 0.0599], ["C", 0.8333, 0.8333, 0.0599], ["C", 0.6667, 1.0, 0.0599], ["C", 0.8333, 0.3333, 0.0599], ["C", 0.0, 0.6667, 0.0599], ["C", 0.0, 0.1667, 0.0599], ["Si", 0.1667, 0.5, 0.096], ["Si", 0.3333, 0.8333, 0.096], ["Si", 0.1667, 1.0, 0.096], ["Si", 0.3333, 0.3333, 0.096], ["Si", 0.5, 0.6667, 0.096], ["Si", 0.5, 0.1667, 0.096], ["Si", 0.6667, 0.5, 0.096], ["Si", 0.8333, 0.8333, 0.096], ["Si", 0.6667, 1.0, 0.096], ["Si", 0.8333, 0.3333, 0.096], ["Si", 0.0, 0.6667, 0.096], ["Si", 0.0, 0.1667, 0.096], ["C", 0.1667, 0.6667, 0.108], ["C", 0.3333, 0.0, 0.108], ["C", 0.1667, 0.1667, 0.108], ["C", 0.3333, 0.5, 0.108], ["C", 0.5, 0.8333, 0.108], ["C", 0.5, 0.3333, 0.108], ["C", 0.6667, 0.6667, 0.108], ["C", 0.8333, 0.0, 0.108], ["C", 0.6667, 0.1667, 0.108], ["C", 0.8333, 0.5, 0.108], ["C", 0.0, 0.8333, 0.108], ["C", 0.0, 0.3333, 0.108], ["Si", 0.1667, 0.6667, 0.1439], ["Si", 0.3333, 0.0, 0.1439], ["Si", 0.1667, 0.1667, 0.1439], ["Si", 0.3333, 0.5, 0.1439], ["Si", 0.5, 0.8333, 0.1439], ["Si", 0.5, 0.3333, 0.1439], ["Si", 0.6667, 0.6667, 0.1439], ["Si", 0.8333, 0.0, 0.1439], ["Si", 0.6667, 0.1667, 0.1439], ["Si", 0.8333, 0.5, 0.1439], ["Si", 0.0, 0.8333, 0.1439], ["Si", 0.0, 0.3333, 0.1439], ["C", 1.0, 0.5, 0.1558], ["C", 0.1667, 0.8333, 0.1558], ["C", 0.0, 0.0, 0.1558], ["C", 0.1667, 0.3333, 0.1558], ["C", 0.3333, 0.6667, 0.1558], ["C", 0.3333, 0.1667, 0.1558], ["C", 0.5, 0.5, 0.1558], ["C", 0.6667, 0.8333, 0.1558], ["C", 0.5, 1.0, 0.1558], ["C", 0.6667, 0.3333, 0.1558], ["C", 0.8333, 0.6667, 0.1558], ["C", 0.8333, 0.1667, 0.1558], ["Si", 1.0, 0.5, 0.1919], ["Si", 0.1667, 0.8333, 0.1919], ["Si", 0.0, 0.0, 0.1919], ["Si", 0.1667, 0.3333, 0.1919], ["Si", 0.3333, 0.6667, 0.1919], ["Si", 0.3333, 0.1667, 0.1919], ["Si", 0.5, 0.5, 0.1919], ["Si", 0.6667, 0.8333, 0.1919], ["Si", 0.5, 1.0, 0.1919], ["Si", 0.6667, 0.3333, 0.1919], ["Si", 0.8333, 0.6667, 0.1919], ["Si", 0.8333, 0.1667, 0.1919], ["C", 0.1667, 0.6667, 0.2039], ["C", 0.3333, 0.0, 0.2039], ["C", 0.1667, 0.1667, 0.2039], ["C", 0.3333, 0.5, 0.2039], ["C", 0.5, 0.8333, 0.2039], ["C", 0.5, 0.3333, 0.2039], ["C", 0.6667, 0.6667, 0.2039], ["C", 0.8333, 0.0, 0.2039], ["C", 0.6667, 0.1667, 0.2039], ["C", 0.8333, 0.5, 0.2039], ["C", 0.0, 0.8333, 0.2039], ["C", 0.0, 0.3333, 0.2039], ["H", 0.1667, 0.6667, 0.2243], ["H", 0.3333, 0.0, 0.2243], ["H", 0.1667, 0.1667, 0.2243], ["H", 0.3333, 0.5, 0.2243], ["H", 0.5, 0.8333, 0.2243], ["H", 0.5, 0.3333, 0.2243], ["H", 0.6667, 0.6667, 0.2243], ["H", 0.8333, 0.0, 0.2243], ["H", 0.6667, 0.1667, 0.2243], ["H", 0.8333, 0.5, 0.2243], ["H", 0.0, 0.8333, 0.2243], ["H", 0.0, 0.3333, 0.2243], ["O", 0.6709, 0.8352, 0.5541], ["N", 0.79, 0.0837, 0.8045], ["O", 0.3327, 0.6551, 0.5525], ["Ba", 0.6189, 0.8973, 0.7641], ["Ba", 0.1942, 0.6224, 0.7868], ["O", 0.1825, 0.0652, 0.7246], ["O", 0.6546, 0.5053, 0.5957], ["N", 0.3759, 0.477, 0.8566], ["O", 0.3352, 0.6774, 0.9667], ["O", 0.7137, 0.6136, 0.6808], ["N", 0.8621, 0.3771, 0.779], ["O", 0.8794, 0.1362, 0.7385], ["O", 0.3515, 0.1613, 0.9667], ["Ba", 0.0331, 0.8741, 0.8749], ["Nb", 0.5028, 0.3087, 0.581], ["O", 0.1292, 0.356, 0.9701], ["O", 0.8186, 0.8327, 0.594], ["O", 0.9958, 0.101, 0.677], ["Ba", 0.8429, 0.4566, 0.6795], ["Ba", 0.9352, 0.5845, 0.5863], ["O", 0.0082, 0.1486, 0.5965], ["Ba", 0.1599, 0.0061, 0.588], ["Nb", 0.8382, 0.0238, 0.5797], ["O", 0.8349, 0.1501, 0.5536], ["O", 0.1499, 0.3804, 0.7621], ["Ba", 0.6125, 0.3571, 0.9464], ["O", 0.4593, 0.394, 0.9078], ["O", 0.3597, 0.32, 0.5995], ["Ba", 0.2076, 0.2383, 0.9414], ["Nb", 0.6012, 0.5895, 0.71], ["Nb", 0.7215, 0.2123, 0.8005], ["Ba", 0.5319, 0.0394, 0.6385], ["Ba", 0.2922, 0.9989, 0.8084], ["Ba", 0.0052, 0.8835, 0.6891], ["O", 0.1534, 0.1901, 0.8822], ["N", 0.9847, 0.4608, 0.7256], ["O", 0.4451, 0.6771, 0.7916], ["O", 0.9669, 0.5037, 0.6363], ["O", 0.6908, 0.5924, 0.7958], ["O", 0.1827, 0.7827, 0.6157], ["Nb", 0.1668, 0.6569, 0.6416], ["Ba", 0.4478, 0.1331, 0.7361], ["O", 0.6801, 0.8389, 0.9661], ["O", 0.4918, 0.1621, 0.6004], ["Ba", 0.2231, 0.4305, 0.5792], ["O", 0.7149, 0.0268, 0.6045], ["O", 0.7194, 0.7653, 0.7288], ["O", 0.2437, 0.4968, 0.9071], ["Ba", 0.2914, 0.708, 0.7052], ["Nb", 0.9589, 0.3316, 0.7512], ["Ba", 0.0973, 0.5649, 0.9431], ["Ba", 0.4671, 0.5766, 0.6434], ["O", 0.5041, 0.5059, 0.5538], ["O", 0.0758, 0.801, 0.7819], ["O", 0.222, 0.1808, 0.7976], ["Ba", 0.4174, 0.8483, 0.5836], ["O", 0.1513, 0.82, 0.9669], ["Nb", 0.6576, 0.6688, 0.5784], ["O", 0.013, 0.4786, 0.5537], ["O", 0.345, 0.1906, 0.5541], ["Ba", 0.6163, 0.7031, 0.8282], ["O", 0.3726, 0.7643, 0.6553], ["O", 0.7958, 0.643, 0.8623], ["N", 0.4225, 0.5543, 0.699], ["O", 0.1041, 0.7049, 0.6733], ["O", 0.6297, 0.1805, 0.9171], ["O", 0.5411, 0.0296, 0.9697], ["Ba", 0.9576, 0.2405, 0.6381], ["O", 0.0989, 0.5045, 0.8298], ["O", 0.2108, 0.505, 0.6314], ["O", 0.1637, 0.8271, 0.8445], ["Ba", 0.0322, 0.0234, 0.7654], ["O", 0.5746, 0.432, 0.7315], ["Ba", 0.638, 0.3779, 0.8722], ["Ba", 0.498, 0.6516, 0.9363], ["O", 0.4774, 0.4804, 0.9677], ["O", 0.8141, 0.613, 0.9694], ["Ba", 0.7678, 0.1039, 0.9443], ["Ba", 0.4263, 0.4348, 0.7776], ["Ba", 0.7333, 0.0142, 0.6984], ["O", 0.8107, 0.6665, 0.5533], ["O", 0.6976, 0.2922, 0.8314], ["Ba", 0.0799, 0.2628, 0.827], ["O", 0.0052, 0.0244, 0.9665], ["O", 0.9891, 0.0056, 0.5535], ["O", 0.1211, 0.7689, 0.9103], ["O", 0.1607, 0.8289, 0.5552], ["Ba", 0.842, 0.6004, 0.7568], ["Ba", 0.9078, 0.5943, 0.822], ["Ba", 0.9436, 0.8099, 0.9411], ["O", 0.5094, 0.0198, 0.5523], ["Ba", 0.1727, 0.2836, 0.7079], ["O", 0.5413, 0.1078, 0.7819], ["Ba", 0.233, 0.6582, 0.865], ["Ba", 0.3612, 0.9693, 0.9347], ["N", 0.8317, 0.332, 0.98], ["Nb", 0.3058, 0.3853, 0.8866], ["O", 0.492, 0.9364, 0.7253], ["O", 0.5095, 0.6645, 0.5974], ["O", 0.6535, 0.3401, 0.5543], ["O", 0.7268, 0.1883, 0.6676]]}, "definitions": "The barrier for holes is the channel's valence edge less the insulator's, and that for electrons is the insulator's conduction edge less the channel's. By our own rule, the glass's valence edge passes over one filled level for every 20 anions, which in oxides usually puts it 0.2 to 0.7 eV under the highest, and with nitrogen can put it further. Its conduction edge passes over up to as many empty levels that are spread over fewer than ten atoms.", "run_times": ["r²SCAN and HSE06 on the channel's crystal (8 atoms): 8 s on 16 vCPUs (Intel Xeon).", "melt, quench and vibrations of the glass with PET-MAD, 6 runs (90 atoms): 1,623 to 1,801 s each on 4 vCPUs (AMD EPYC).", "r²SCAN relaxation of the glass in the DFT code, 6 runs (90 atoms): 170 to 760 s each on 16 vCPUs (AMD EPYC, Intel Xeon).", "levels of the glass in the DFT code, once with HSE06 and twice with dielectric-dependent PBE0, 6 runs (90 atoms): 284 to 591 s each on 16 vCPUs (AMD EPYC, Intel Xeon).", "melt and quench of the insulator on the channel with PET-MAD, 10 runs (269 atoms): 977 to 3,625 s each on 16 vCPUs (AMD EPYC).", "r²SCAN relaxation of the stack in the DFT code, 10 runs (365 atoms): 337 to 816 s each on 16 vCPUs (AMD EPYC, Intel Xeon)."]}